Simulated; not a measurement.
{"formula": "CsBaVSe4", "space_group": "P2_1/m", "property": "band gap", "method": {"name": "HSE06, without phonons or spin–orbit coupling, but for the values that name the coupling", "program": "dft", "known_error": "We have no test on such crystals, and in our tests on other compounds of early transition metals HSE06 was usually wider than the measured gap, mostly an edge of absorption, by 0.4 to 1.0 eV."}, "notes": ["HSE06's band edges were sought on its k-mesh, at points where the ground state's bands lie at or near their edges, and where its own levels pointed to a narrower gap. So a place that symmetry doesn't fix is usually taken from those bands, and is only rough.", "Coordinates of k are in the reciprocal axes of the conventional cell."], "structure": {"cell": {"a": 6.762, "b": 7.099, "c": 10.138, "beta": 110.4}, "sites": [["Cs", "2e", 0.1617, 0.25, 0.407], ["Ba", "2e", 0.2834, 0.25, 0.9735], ["V", "2e", 0.6647, 0.25, 0.7926], ["Se", "2e", 0.838, 0.25, 0.0325], ["Se", "2e", 0.89, 0.25, 0.6731], ["Se", "4f", 0.452, 0.5054, 0.737]], "relaxed_in": "r²SCAN+rVV10", "starting_structure": "a calculated one from the Alexandria database"}, "values": {"band_gap_eV": 1.9, "gap_type": "indirect", "valence_top_at": "zone-boundary point k = (0.5, 0, −0.5)", "conduction_bottom_at": "near k = (0.12, 0, −0.24)", "least_direct_gap_eV": 2.03, "least_direct_gap_at": "near k = (0.33, 0, −0.17)", "band_gap_with_spin_orbit_eV": 1.89}, "ground_state": {"method": "r²SCAN+rVV10", "program": "dft", "energy_above_hull_meV_per_atom": 0, "band_gap_eV": 1.28, "magnetic_order": "none"}, "notes_on_the_results": {"notes": ["The gap with spin–orbit coupling is HSE06's, less the 0.01 eV that the coupling takes from the gap in r²SCAN on this structure."]}, "run_times": {"this_property": ["HSE06 single point with band energies (14 atoms, 36 k-points, bands at 7 k-points): 46 s on 32 vCPUs (Intel Xeon).", "r²SCAN single point (14 atoms, 24 k-points): 21 s on 4 vCPUs (Intel Xeon).", "r²SCAN single point (14 atoms, 90 k-points): 17 s on 16 vCPUs (Intel Xeon).", "r²SCAN single point with band energies, 3 runs (14 atoms, 24 k-points): from 7 s (bands at 40 k-points) to 24 s (bands at 76 k-points) on 16 vCPUs, summing to 48 s.", "r²SCAN single point with band energies (14 atoms, 24 k-points, bands at 20 k-points): 29 s on 4 vCPUs (Intel Xeon).", "r²SCAN+SOC single point with band energies (14 atoms, 24 k-points, with a search for the band edges over many further k-points): 33 s on 16 vCPUs (Intel Xeon).", "Together these used 54 vCPU-minutes.", "Of these, the runs added for a study of the band edges with spin–orbit coupling (methods run: r²SCAN, r²SCAN+SOC) used 29 vCPU-minutes.", "A calculation may also rest on runs that weren't added for it."]}}